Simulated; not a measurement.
{"formula": "CsBC3ClF9", "space_group": "P2_13", "property": "Bader charges", "method": {"name": "r²SCAN, with Bader's analysis of the density", "program": "our DFT code", "known_error": "In our tests on over 100 crystals, our DFT code's and VASP's mean charges of an element differed by 0.01 e in the median, and by about 0.3 e at most, in perchlorates, where our DFT code's match a calculation with all the electrons."}, "notes": ["A Bader charge is not an oxidation state: in a salt it's usually smaller, and in an alloy it also counts how the atoms share the space.", "Our own script averages the atoms' charges, and gives any maximum of the density on a bond between two like atoms of a non-metal or metalloid to those atoms.", "The remaining notes are on the crystal's structure and ground state.", "The gap of a halide in r²SCAN is typically 25 to 35% too narrow, by our tests."], "structure": {"cell": {"a": 9.706}, "sites": [["Cs", "4a", 0.0551, 0.0551, 0.0551], ["B", "4a", 0.508, 0.508, 0.508], ["C", "12b", 0.0097, 0.9289, 0.6473], ["Cl", "4a", 0.6198, 0.6198, 0.6198], ["F", "12b", 0.0131, 0.7418, 0.9497], ["F", "12b", 0.0582, 0.3065, 0.8432], ["F", "12b", 0.0961, 0.1969, 0.3614]], "relaxed_in": "r²SCAN", "starting_structure": "a measured one from the Crystallography Open Database"}, "values": {"mean_charges_e": {"Cs": 0.95, "B": 2.02, "C": 1.29, "Cl": -0.7, "F": -0.68}, "mean_basin_volumes_Å3": {"Cs": 36.6, "B": 2.2, "C": 4.8, "Cl": 31.4, "F": 15.3}}, "ground_state": {"method": "r²SCAN", "program": "our DFT code", "energy_above_hull_meV_per_atom": 345, "magnetic_order": "none"}, "notes_on_the_results": {"notes": ["The basins leave out 3% of the cell, where the density is under 0.001 electrons per bohr³."]}, "run_times": {"this_property": ["Our DFT code, r²SCAN single point with Bader charges (60 atoms, 54 k-points): 42 s on 16 vCPUs (AMD EPYC)."]}}